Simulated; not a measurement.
{"molecule": "InH3(NCMe)", "what": "The cross section and rate for the ionisation of (acetonitrile)trihydridoindium by electrons, with its polarisability, in the gas", "formula": "C2H6InN", "ligands": {"NCMe": "acetonitrile"}, "about": "Each species is calculated as one molecule in vacuum, in its lowest form found. Molecules are chosen to fill series, and some have never been made.", "series": ["The ions of MH3(NCMe), in the gas", "The ions of In(NCMe)X3, in the gas", "The ions of InH3L (L neutral), in the gas"], "method": {"structure": "The lowest form found of the neutral, a singlet, from starts that the learned potential OrbMol-v2 proposed. It was relaxed in ωB97X-D3(BJ), in PySCF.", "cross_section": "The binary-encounter-Bethe (BEB) model of Kim and Rudd (Phys. Rev. A 50, 3954), a formula with no fitted constant, on the binding and kinetic energies of Hartree–Fock orbitals from PySCF 2.15.1. Those are in def2-TZVP. The level with the largest share (100%) of the orbital that ωB97X-D3(BJ)'s ion lacks is moved to ωB97M-V's vertical ionisation energy, as is any that lies above that, and the others keep Hartree–Fock's energies, which are often too deep. The rates depend strongly on those levels, so they're rougher than the peak. It's the total over all the ions that a collision gives, but leaves out excitation followed by autoionisation. Orbitals of like energies are listed together. Atoms beyond Ne have that basis uncontracted, and SBKJC core potentials, after Huo and Kim (Chem. Phys. Lett. 319, 576). Ionisation from those cores is left out.", "on_G₀W₀'s_levels": "The same sum, on ωB97X-D3(BJ)'s orbitals in that basis, with their binding energies from PySCF's G₀W₀ (density-fitted, by analytic continuation), and with no level moved. Each estimates a band of the photoelectron spectrum, without spin–orbit coupling, though beyond about 20 eV a real band often breaks up into satellites. Levels that DFT puts deeper than 40 eV only keep DFT's energies, and are marked so. A level's make-up is Löwdin's, in the free atoms' orbitals.", "dipole_and_polarisability": "ωB97M-V without its VV10 term, in PySCF, with all electrons in x2c-TZVPPall and diffuse functions. The polarisability is the electronic part alone, from the dipole in small static fields."}, "checks_against_measurements": ["On 13 measured peak cross sections of main-group molecules (etchants, CO2 and halides of Si, Ga, Ge and Sn), BEB on Hartree–Fock's levels is off by a mean of 1.54 Å² (20.6%), and it misses the limits that were set beforehand (20% in values, 50% in their differences, and 85% of those with the right sign). Its mean signed error is -9.8%, and its largest is 3.71 Å². Its differences between related molecules are 38% off, and 10 of the 11 that are clearly not zero have the right sign. On those 13, BEB on G₀W₀'s levels is off by 22.7%, and misses the limits too. On 7 more (alcohols, oxides of nitrogen and C2H2), which are too few to judge, the two are off by 12.5% and 20.6%, or 16.1% and 19.5% with a rough value for SiMe4.", "The rates, and the cross sections away from the peak, aren't checked.", "On 240 measured photoelectron bands up to 20 eV, of 50 small closed-shell molecules with no metal (matched in order), G₀W₀ is off by a mean of 0.24 eV (1.6%) and at most 1.0 eV, which passes the limit of 3% that was set beforehand. On 58 measured first bands of closed shells, many with heavy atoms, G₀W₀ is off by a mean of 0.15 eV (1.3%) and at most 0.5 eV, which passes the limit of 3% that was set beforehand. Radicals' aren't checked.", "On 16 measured polarisabilities (of hydrides, halides, three metallocenes and OsO4), ωB97M-V is off by a mean of 0.31 Å³ (3.6%), which passes the limit of 6% that was set beforehand, as do its trends. It had no case like this one, so this counts as unchecked."], "vertical_ionisation_energy_eV": {"ωB97M-V": 9.44, "PBE0-D3(BJ)": 9.19, "r²SCAN-D4": 9.08, "B2GP-PLYP-D3(BJ)": 9.3, "CCSD(T)": 9.43}, "Hartree–Fock_orbitals_[binding_eV,kinetic_eV,electrons]": [[9.9, 18.2, 4, "moved to the ionisation energy"], [13.4, 22.9, 2], [14.1, 37.8, 4], [17.8, 44.7, 2], [18.1, 26.9, 4], [20.1, 41.8, 2], [26.7, 121.2, 10], [29.3, 38.5, 2], [34.8, 60.8, 2], [96.1, 89.6, 6], [143.4, 59.7, 2], [308.2, 435.8, 4], [425.0, 602.0, 2]], "BEB_cross_section_Å²": {"10 eV": 0.228, "12 eV": 1.07, "15 eV": 2.36, "20 eV": 4.63, "30 eV": 7.98, "50 eV": 10.8, "70 eV": 11.4, "100 eV": 11.1, "200 eV": 8.96, "500 eV": 5.41, "1000 eV": 3.33}, "its_peak": {"eV": 74, "Å²": 11.4}, "BEB_rate_coefficient_for_Maxwellian_electrons_m³_per_s": {"kT = 2 eV": {"value": 4.8e-16, "with_the_methods'_highest_and_lowest_ionisation_energies": [4.8e-16, 6e-16]}, "kT = 3 eV": {"value": 3.3e-15, "with_the_methods'_highest_and_lowest_ionisation_energies": [3.3e-15, 3.8e-15]}, "kT = 5 eV": {"value": 1.8e-14, "with_the_methods'_highest_and_lowest_ionisation_energies": [1.8e-14, 2e-14]}, "kT = 10 eV": {"value": 8.5e-14, "with_the_methods'_highest_and_lowest_ionisation_energies": [8.5e-14, 9e-14]}}, "on_G₀W₀'s_levels": {"G₀W₀_levels_[binding_eV,kinetic_eV,electrons,make-up]": [[9.6, 19.0, 4, "66% H 1s, 29% In 5p"], [12.6, 29.6, 2, "39% H 1s, 34% In 5s"], [13.8, 39.4, 4, "51% N 2p, 37% C 2p"], [15.9, 41.2, 2, "46% N 2p"], [17.2, 27.6, 4, "63% C 2p, 26% H 1s"], [18.5, 41.3, 2, "51% C 2p"], [23.3, 119.5, 10, "99% In 4d"], [26.1, 39.9, 2, "47% C 2s, 24% C 2p"], [29.9, 61.7, 2, "42% N 2s, 29% C 2s"], [83.9, 89.9, 6, "100% In 4p", "DFT's"], [127.1, 60.5, 2, "99% In 4s", "DFT's"], [282.0, 435.3, 4, "99% C 1s", "DFT's"], [393.6, 601.3, 2, "99% N 1s", "DFT's"]], "BEB_cross_section_Å²": {"10 eV": 0.161, "12 eV": 0.955, "15 eV": 2.31, "20 eV": 4.79, "30 eV": 8.46, "50 eV": 11.6, "70 eV": 12.2, "100 eV": 11.9, "200 eV": 9.63, "500 eV": 5.82, "1000 eV": 3.58}, "its_peak": {"eV": 74, "Å²": 12.2}, "BEB_rate_coefficient_for_Maxwellian_electrons_m³_per_s": {"kT = 2 eV": 4.4e-16, "kT = 3 eV": 3.2e-15, "kT = 5 eV": 1.8e-14, "kT = 10 eV": 8.8e-14}, "agreement": "Its first level, at 9.58 eV, is 1% above ωB97M-V's vertical ionisation energy without its spin–orbit shift. Its peak is 7% above that on Hartree–Fock's levels, and its rate at kT = 3 eV is 3% below theirs."}, "in_ωB97M-V": {"dipole_moment_D": 7.33, "mean_polarisability_Å³": 10.9}, "atoms_in_ωB97X-D3(BJ)_Å": "In 0.000 0.000 0.000; H -1.211 -0.724 -0.999; H 1.660 -0.392 -0.280; H -0.384 1.446 0.867; C -0.609 -3.123 3.876; C -0.433 -2.212 2.752; N -0.295 -1.498 1.870; H -1.667 -3.366 3.986; H -0.044 -4.038 3.696; H -0.250 -2.649 4.790", "run_times": ["ωB97X-D3(BJ) relaxations of a neutral species, with its vibrations, and its single points in four functionals and with spin–orbit coupling, and its ions at that structure, its Hartree–Fock orbitals and its dipole in small fields, in PySCF (10 atoms): 564 s on 4 vCPUs (AMD EPYC).", "ωB97X-D3(BJ) single points of a neutral and its cation, with the neutral's Hartree–Fock orbitals and G0W0 levels, in PySCF (10 atoms): 29 s on 4 vCPUs (Intel Xeon)."]}